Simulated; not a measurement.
{"fragment": "CH3CH2CH2", "formula": "C3H7", "face": "CsCl-type RuSi(110)", "about": "Part of a network of reactions for the thermal atomic layer deposition of RuSi on itself. The slab was cut from the crystal at rev-vdW-DF2's lattice (a = 2.931 Å), and is 6.3 Å thick, with its lowest 50% of atoms held and Ru and Si outermost. In rev-vdW-DF2 it had the lowest surface energy of 8 endings of 5 low-index faces that aren't polar, each in its smallest cell, at chemical potentials midway between those of the film's equilibria with its two neighbouring solids. In rev-vdW-DF2's tests of this slab with Cl, CO and an adatom, a finer k-mesh than the energies' moved an energy of adsorption by up to 0.03 eV (1.5%), a wider cell (where the site was the same) by 0.02 eV (1.1%), and more held layers by 0.04 eV (2.2%), where the percentages are of those energies' mean size. The film is taken to be this form of the crystal, though it may grow in another, or be amorphous.", "method": "Plane-wave PAW DFT. rev-vdW-DF2 made the structures and vibrations, from starts that learned potentials proposed, and r²SCAN+rVV10, optB88-vdW and RPBE are single points on those structures. optB88-vdW is close kin to rev-vdW-DF2, so their agreement shows little, and RPBE has no dispersion, so it binds large fragments too weakly. A star marks what is adsorbed. Each fragment is alone in its cell on a clean face, where a film that grows is crowded and rough. Energies are electronic, with no zero-point energy unless they say so. The slab is Ru32Si32, with its lowest 32 atoms held, in a cell of 0.97 nm² by 25 Å, with a dipole correction. Its k-mesh is 2×2 shifted for structures and 3×3 for energies, which are extrapolated from a Gaussian smearing of 0.2 eV. Each energy had a search for lower electronic states. rev-vdW-DF2's also tested for a magnet, and the other methods have spin only where it found one. Free molecules and solids were relaxed in rev-vdW-DF2 too, in cells and meshes of their own, and each method has one cutoff for them and the slab. Atoms count as bonded within 1.22 times the sum of their covalent radii plus 0.1 Å, and hollows of different stacking aren't told apart. Wavenumbers are with the slab held still, so by the reduced mass the stretch of a bond to one of its atoms is too low, by up to about half where that atom is much the lighter.", "search": "The learned potential PET-MAD relaxed 112 starts, which were made by docking it at random sites. It then tried 64 changes to the lowest. Another learned potential relaxed 144 more starts. DFT relaxed 5 of the proposed structures.", "known_errors": ["Against 9 binding energies of H, O and small molecules on Ru, Rh and Ir, derived from measurements, the mean absolute error was 0.33 eV (29% of the mean size) in rev-vdW-DF2, 0.49 (43%) in r²SCAN+rVV10, 0.33 (29%) in optB88-vdW and 0.29 (25%) in RPBE. In rev-vdW-DF2, all of them were too strong. RPBE's error is mostly that of NH₃ and two alkanes, which it binds too weakly or not at all. In rev-vdW-DF2, 7 differences between them of over 0.2 eV (0.61 on average) were 25% off, and 100% had the right sign. So rev-vdW-DF2 missed our pass mark (0.2 eV and 25%, with differences under 50% off and 85% right in sign). Trends between faces are barely tested. No measured case had a halogen, a precursor or a large ligand, or was on Mo or a compound.", "A random 75 early fragments were searched again, about three times as hard and from another seed. In rev-vdW-DF2 that found a state over 0.1 eV lower (3% of a mean formation energy) in 6 of them, by at most 0.8 eV. The larger ones among them had had about 50 to 65 starts on PET-MAD, where later ones have 112."], "first_starts_that_became_something_else_on_PET-MAD": {"CH3CHCH2* + H*": 2}, "formation_energy_eV": {"reaction": "3 CH4(g) → CH3CH2CH2* + 2.5 H2(g)", "rev-vdW-DF2": 1.73, "r²SCAN+rVV10": 1.91, "optB88-vdW": 1.72, "RPBE": 2.83, "range": "1.11 eV, 54% of their mean size (0.19 eV without RPBE)", "signs": "agree"}, "in_rev-vdW-DF2": {"bonded": "C to 1 Ru", "bonds_to_the_slab_Å": {"C1–Ru(s)": [2.23]}, "own_bonds_Å": {"C1–C4": 1.52, "C4–C7": 1.52}, "bader_charge_e": -0.18, "bader_charges_e": {"C1": -0.17, "C4": 0.06, "C7": 0.02}, "work_function_eV": {"clean": 5.14, "with_it": 4.71}, "d_band_centre_of_the_bonded_atoms_when_clean_eV": -1.33, "largest_move_of_a_slab_atom_Å": 0.12, "wavenumbers_cm-1": "64 85 101 157 215 286 367 414 654 744 857 958 965 1051 1105 1170 1224 1297 1327 1362 1401 1413 1424 2641 2866 2916 2938 2963 2986 3013", "poses_and_their_eV_above_it_on_the_structures_mesh": [["C to 1 Ru", 0.0], ["C to 1 Si", 0.07], ["C to 1 Ru", 0.08]], "structure_Å": "C1 0.00 0.00 2.19; H2 -0.88 0.61 2.46; H3 0.89 0.60 2.43; C4 0.01 -1.27 3.03; H5 0.17 -0.97 4.08; H6 0.88 -1.91 2.77; C7 -1.27 -2.09 3.00; H8 -1.44 -2.56 1.99; H9 -2.16 -1.49 3.22; H10 -1.23 -2.94 3.70; Ru(s) 0.04 -0.16 -0.03"}, "run_times": ["a search for a fragment's poses with the learned potential PET-MAD (74 atoms): 334 s on 16 vCPUs (AMD EPYC).", "relaxations with a learned potential, and not DFT (74 atoms): 19 s on one shared H100.", "rev-vdW-DF2 relaxation of a slab, 6 runs (64 to 74 atoms): 22 to 200 s each on 16 vCPUs (AMD EPYC, Intel Xeon).", "rev-vdW-DF2 single point on a slab, with a search for lower electronic states, 4 runs (64 to 74 atoms): 13 to 239 s each on 16 vCPUs (AMD EPYC).", "r²SCAN+rVV10 single point on a slab, with a search for lower electronic states, 2 runs (64 to 74 atoms): 79 to 92 s each on 16 vCPUs (AMD EPYC).", "optB88-vdW single point on a slab, with a search for lower electronic states, 2 runs (64 to 74 atoms): 22 to 48 s each on 16 vCPUs (AMD EPYC).", "RPBE single point on a slab, with a search for lower electronic states, 2 runs (64 to 74 atoms): 19 to 31 s each on 16 vCPUs (AMD EPYC).", "rev-vdW-DF2 force constants of an adsorbate by finite differences in the DFT code, 2 runs (74 atoms): 256 to 339 s each on 16 vCPUs (AMD EPYC)."]}